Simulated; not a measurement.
{"formula": "Ga8As7P", "space_group": "F-43m", "property": "point defect", "of": {"defect": "As on P's site"}, "method": {"name": "DD-RSH-CAM supercell at one k-point, with the atoms held where r²SCAN left them after a search in PBEsol, and corrected for its size", "program": "VASP 6.6.1, with our DFT code for the band gap and the permittivities, and pydefect 0.10.1 for the correction", "known_error": "This sort of defect wasn't checked systematically, but donors' levels deeper than 0.1 eV were 0.4 eV from measured ones on average, and anion vacancies' 0.2 eV."}, "notes": ["Charges from +2 to −2 were calculated, in a supercell of 64 atoms whose images lie 11.3 Å apart. There, at one mean-value k-point, away from Γ, VASP relaxed eleven defect structures with PBEsol, and then, with r²SCAN, the best at each charge that the defect held. A relaxation stops, often at its first step in the second functional, once it is predicted to gain under 4 meV more in the first or 8 meV in the second, and that gain is counted. One that runs out of steps may have up to 50 meV left. The size correction (after Kumagai and Oba) uses a static permittivity of 13.2.", "An electron that might trap itself beside it wasn't sought. Only the nearest neighbours are listed, so longer bonds may be left out.", "The remaining notes are on the crystal's structure and ground state.", "The gap in r²SCAN is typically 20 to 30% too narrow, by our tests."], "values": {"host_band_gap_eV": 1.63, "stable_charges": [0], "transition_levels": []}, "structure": {"cell": {"a": 11.278}, "sites": [["Ga", "16e", 0.1251, 0.1251, 0.1251], ["Ga", "16e", 0.6227, 0.6227, 0.6227], ["As", "4a", 0, 0, 0], ["As", "24g", -0.0001, 0.25, 0.25], ["P", "4b", 0.5, 0.5, 0.5]], "relaxed_in": "r²SCAN", "starting_structure": "an ordered model of a disordered alloy, made by putting other elements into a structure from the Materials Project or the Crystallography Open Database and relaxing it with the learned potential PET-OMat"}, "ground_state": {"method": "r²SCAN", "program": "our DFT code", "energy_above_hull_meV_per_atom": 3, "magnetic_order": "none"}, "notes_on_the_results": {"notes": ["VASP then ran DD-RSH-CAM on one of the defect's structures and on the perfect cell, with the atoms held. Those are the states that were stable in r²SCAN or might become so, and the hybrid hasn't tested any other charge. The valence-band top is the perfect cell's highest level, moved by r²SCAN's step from its k-point to the true top, and the gap of 1.6 eV is DD-RSH-CAM's by our DFT code. DD-RSH-CAM's share of exact exchange falls from 100% at short range to 9% at long range, which is the inverse of the crystal's electronic permittivity, and is half way between at 0.4 Å.", "The defect is neutral at every Fermi level, with no level found in the gap. No positive state was found to be stable in the gap. No negative state was found to be stable in the gap.", "Counting from the valence-band top, the study from r²SCAN's energies, in HSE06's gap of 1.5 eV, has no level in the gap.", "At a charge of 0, it has 4 Ga at 2.46 Å, where P had 4 Ga at 2.40 Å."]}, "run_times": {"this_property": ["Our DFT code, r²SCAN DFPT permittivity and Born charges with their ground state (16 atoms, 4×4×4 k-mesh, 7×7×7 k-mesh for the density and further k-points of its own for the field's response): 45 s on 16 vCPUs (AMD EPYC).", "Our DFT code, RPA@r²SCAN dielectric matrix at one q-point with its ground state (16 atoms, 1 k-point, 1,496 empty bands, 150 eV screening cutoff): 26 s on 16 vCPUs (AMD EPYC).", "Our DFT code, DD-RSH-CAM single point (16 atoms, 4×4×4 k-mesh): 71 s on 16 vCPUs (AMD EPYC).", "Our DFT code, r²SCAN single point (16 atoms, 3×3×3 k-mesh): 8 s on 4 vCPUs (AMD EPYC).", "Our DFT code, HSE06 single point (16 atoms, 4×4×4 k-mesh): 50 s on 16 vCPUs (AMD EPYC).", "Our DFT code, r²SCAN single point with band energies (16 atoms, 4×4×4 k-mesh, bands at 4 k-points): 12 s on 4 vCPUs (AMD EPYC).", "Our DFT code, r²SCAN DFPT Γ-point phonons, permittivity and Born charges with their ground state (16 atoms, 4×4×4 k-mesh, 7×7×7 k-mesh for the density and further k-points of its own for the field's response): 97 s on 16 vCPUs (AMD EPYC).", "pydefect, finite-size charge corrections, 10 runs: 2 to 3 s each on 4 vCPUs, summing to 27 s.", "Its runs, timed or not, include those on the perfect crystal, and the semilocal search for the defect's structures."]}}